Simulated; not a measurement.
{"formula": "Ba3CoON2", "space_group": "P4/mmm", "property": "relaxed structure and formation energy", "method": {"name": "r²SCAN", "program": "dft", "known_error": "On compounds other than oxides and halides in our tests, it missed measured formation enthalpies by 0.06 eV per atom and volumes by 1.6% on average. Its competing phases and elements may have used any of our builds. Put on one zero, their energies agreed within 0.13 meV per atom in nine of ten, but about one magnetic run in fifty ended in another state."}, "notes": ["A learned potential took the relaxation's first steps, and DFT finished it. No distortion of lower symmetry was looked for, except any that an order of spins or orbitals brings, so the crystal may be unstable against one.", "The hull is built from a list of measured and predicted phases of these elements, in the same method. Most of those were relaxed by a learned potential and then loosely by DFT, which in a few left the potential's cell as it was.", "In our tests the cohesive energies of 22 transition metals missed by 0.4 eV per atom on average, and a compound carries its elements' errors in proportion.", "A label such as Ba1 counts that element's sites, in the structure's order.", "Our list of phases has no other structure of this formula, so none was compared.", "Its gap is called direct or indirect in the zone of the magnetic cell, which is twice as large as the crystal's primitive cell and folds its bands.", "r²SCAN can choose the wrong magnetic order, or give one to a crystal that really has none."], "caution": "Some of these results are doubtful; see the notes after them.", "structure": {"cell": {"a": 4.059, "c": 9.258}, "sites": [["Ba", "1a", 0, 0, 0], ["Ba", "2h", 0.5, 0.5, 0.2883], ["Co", "1b", 0, 0, 0.5], ["O", "1c", 0.5, 0.5, 0], ["N", "2g", 0, 0, 0.309]], "relaxed_in": "r²SCAN", "before_relaxation": {"source": "a calculated one, made by putting other elements into a structure from the Materials Project or the Crystallography Open Database and relaxing it with the learned potential PET-OMat", "space_group": "P4/mmm", "cell": {"a": 4.097, "c": 9.177}, "sites": [["Ba", "1a", 0, 0, 0], ["Ba", "2h", 0.5, 0.5, 0.2982], ["Co", "1b", 0, 0, 0.5], ["O", "1c", 0.5, 0.5, 0], ["N", "2g", 0, 0, 0.3129]]}}, "values": {"formation_energy_eV_per_atom": -1.192, "energy_above_hull_meV_per_atom": 23, "cohesive_energy_eV_per_atom": 4.51, "band_gap_eV": 0.71, "gap_is_direct": false, "least_direct_gap_eV": 0.73, "density_g_per_cm3": 5.61, "volume_Å3_per_atom": 21.79, "magnetic_order": "antiferromagnetic", "kind_of_order_is_decided_in_this_method": true, "net_moment_μB_per_formula_unit": 0.0, "dimensions_of_bonding": 3, "is_polar": false, "nearest_neighbours_Å": {"Co–N": 1.77, "Ba–O": 2.67, "Ba–N": 2.86}, "neighbours": {"Ba1": "2 N at 2.86 Å and 4 O at 2.87 Å [BaN₂O₄ octahedron]", "Ba2": "1 O at 2.67 Å and 4 N at 2.88 Å [BaON₄ square pyramid]", "Co": "2 N at 1.77 Å (180° apart)", "O": "6 Ba (2 at 2.67 and 4 at 2.87 Å)", "N": "1 Co at 1.77 Å and 5 Ba (1 at 2.86 and 4 at 2.88 Å)"}, "shortest_distances_of_other_pairs_Å": {"Ba–Co": 3.48, "Ba–Ba": 3.92}, "lowest_mixture_of_other_formulas": [{"formula": "Ba3CoN3", "space_group": "P6_3/m", "share_of_atoms": 0.5, "formation_energy_eV_per_atom": -0.617, "structure_is_from": "the Materials Project"}, {"formula": "BaO", "space_group": "Fm-3m", "share_of_atoms": 0.286, "formation_energy_eV_per_atom": -2.759, "structure_is_from": "the Materials Project"}, {"formula": "BaCoN", "space_group": "Pnma", "share_of_atoms": 0.214, "formation_energy_eV_per_atom": -0.553, "structure_is_from": "the Materials Project"}], "energy_above_that_mixture_meV_per_atom": 23}, "notes_on_the_results": {"notes": ["Through its 4 O and 2 N, Ba1 shares edges with 12 Ba, and corners with 4 Ba (Ba–O–Ba 180°). Through its 1 O and 4 N, Ba2 shares edges with 8 Ba, and corners with 5 Ba (Ba–O/N–Ba 172 to 180°). That count leaves out Co.", "The formation energy is relative to bcc Ba, ferromagnetic fcc Co (lower in r²SCAN than its usual form), O₂ molecules and N₂ molecules.", "Without a U, the gap in r²SCAN of a compound with moments on an open d shell can be several times too narrow.", "The search for the ground state also went on from the structure and moments of another calculation of this crystal, which had ended lower than its usual starts, and whose times aren't counted here."]}, "run_times": {"relaxation_and_ground_state": ["r²SCAN single point, 14 runs: from 8 s (7 atoms, 294 k-points, light settings) to 67 s (14 atoms, 288 k-points, spin-polarised) on 4 vCPUs, summing to 5.0 min.", "r²SCAN single point, 7 runs (spin-polarised): from 8 s (14 atoms, 196 k-points, light settings) to 27 s (28 atoms, 108 k-points, light settings) on 16 vCPUs (AMD EPYC), summing to 2.0 min.", "r²SCAN relaxation, 2 runs (spin-polarised): 11 s (7 atoms, 256 k-points, 6 steps) and 25 s (28 atoms, 32 k-points, 5 steps) on 16 vCPUs (AMD EPYC).", "r²SCAN relaxation, 4 runs: from 15 s (7 atoms, 256 k-points, 5 steps) to 62 s (14 atoms, 120 k-points, spin-polarised, 3 steps) on 4 vCPUs, summing to 2.5 min.", "r²SCAN single point with band energies, 2 runs (14 atoms, 120 k-points, spin-polarised): 43 s (bands at 18 k-points) and 2.0 min (bands at 91 k-points) on 4 vCPUs (Intel Xeon).", "Together these used 83 vCPU-minutes."]}}